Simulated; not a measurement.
{"formula": "GaP", "space_group": "P6_3mc", "property": "point defect", "of": {"defect": "Mg on Ga's site"}, "method": {"name": "HSE06 supercell at one k-point, with the atoms held where r²SCAN left them after a search in PBEsol, and corrected for its size", "program": "VASP 6.6.1, with our DFT code for the band gap and the permittivities, and pydefect 0.10.1 for the correction", "known_error": "Only two deep acceptors' levels were checked, which were 0.06 and 0.13 eV deeper than measured."}, "notes": ["Charges from +1 to −1 were calculated, in a supercell of 48 atoms whose images lie 10.0 Å apart. There, at one mean-value k-point, away from Γ, VASP relaxed seven defect structures with PBEsol, and then, with r²SCAN, the best at each charge that the defect held. A relaxation stops, often at its first step in the second functional, once it is predicted to gain under 4 meV more in the first or 8 meV in the second, and that gain is counted. One that runs out of steps may have up to 50 meV left. The size correction (after Kumagai and Oba) uses a static permittivity of 10.9 to 11.6 by axis.", "Only the nearest neighbours are listed, so longer bonds may be left out.", "A shallow level's depth isn't the hybrid's own, since the model takes its mass and permittivity from the study in r²SCAN.", "The remaining notes are on the crystal's structure and ground state.", "The gap in r²SCAN is typically 20 to 30% too narrow, by our tests."], "caution": "Some of these results are doubtful; see the notes after them.", "structure": {"cell": {"a": 3.844, "c": 6.334}, "sites": [["Ga", "2b", "1/3", "2/3", 0], ["P", "2b", "1/3", "2/3", 0.3739]], "relaxed_in": "r²SCAN", "starting_structure": "a calculated one from the Open Quantum Materials Database"}, "values": {"host_band_gap_eV": 2.17, "stable_charges": [0, -1], "transition_levels": [{"charges": "0/-1", "above_valence_band_eV": 0.06, "below_conduction_band_eV": 2.11, "kind": "shallow acceptor"}]}, "measured": ["Measured on GaP (F-43m): defect level above the valence band 60 meV (for Mg, acceptor, Ga site).", "Measured on GaP (zincblende, F-43m): defect level above the valence band 0.0599 eV (for Mg, shallow acceptor, Ga site).", "Measured on GaP (F-43m): defect level above the valence band 0.06 eV (for Mg, acceptor).", "Measured on GaP (F-43m): defect level above the valence band 60 meV, or 0.06 eV (for Mg, acceptor, Ga site)."], "ground_state": {"method": "r²SCAN", "program": "our DFT code", "energy_above_hull_meV_per_atom": 10, "magnetic_order": "none"}, "notes_on_the_results": {"notes": ["VASP then ran HSE06 on two of the defect's structures and on the perfect cell, with the atoms held. Those are the states that were stable in r²SCAN or might become so, and the hybrid hasn't tested any other charge. The valence-band top is the perfect cell's highest level, moved by r²SCAN's step from its k-point to the true top, and the gap of 2.2 eV is HSE06's by our DFT code.", "As the Fermi level rises through the gap, the defect's charge goes from 0 to −1. (0/−1) is shallow: no deeper state of its hole was found, and a hydrogen-like model with a calculated band mass of 0.54 free-electron masses binds it by roughly 0.059 eV. No positive state was found to be stable in the gap.", "Counting from the valence-band top, the study from r²SCAN's energies, in the same gap, has (0/−1) shallow, about 0.059 eV from the valence-band top by a hydrogen-like model.", "At a charge of −1, it has 4 P at 2.45 Å, where Ga had 4 P at 2.36 Å.", "In HSE06 some of the charge is in a band at a charge of 0, so that state is left out.", "These further numbers aren't settled. A state at a charge of 0 isn't counted, since some of the charge is in a band. If it is counted, then by HSE06's own states, at 0 and −1, (0/−1) lies 0.03 eV above the valence-band top. The energy of so spread a hole depends on the cell. At its one k-point, the perfect crystal's highest filled level lies 0.35 eV below the valence-band top, and the hole gains up to 0.13 eV by exchange with itself.", "The remaining notes are on the crystal's structure and ground state.", "The crystal lies 10 meV per atom above another structure of this formula, a measured one (COD 9008846) in space group F-43m."]}, "run_times": {"this_property": ["Our DFT code, r²SCAN single point (4 atoms, 144 k-points): 5 s on 4 vCPUs (Intel Xeon Platinum 8375C).", "Our DFT code, HSE06 single point with band energies (4 atoms, 144 k-points, bands at 2 k-points): 13 s on 16 vCPUs (AMD EPYC).", "Our DFT code, r²SCAN single point with band energies (4 atoms, 320 k-points, bands at 4 k-points): 5 s on 4 vCPUs (AMD EPYC).", "Our DFT code, r²SCAN DFPT Γ-point phonons, permittivity and Born charges with their ground state (4 atoms, 245 k-points, 600-point k-mesh for the density and further k-points of its own for the field's response): 34 s on 4 vCPUs (AMD EPYC).", "pydefect, finite-size charge corrections, 7 runs: 1 to 3 s each on 4 vCPUs (AMD EPYC), summing to 14 s.", "Its runs, timed or not, include those on the perfect crystal, and the semilocal search for the defect's structures."]}}